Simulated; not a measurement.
{"formula": "PtP2", "space_group": "Pa-3", "property": "point defect", "of": {"defect": "N on P's site"}, "method": {"name": "r²SCAN supercell at one k-point, searched from several starting structures in PBEsol, corrected for its size, and set against HSE06's band edges", "program": "VASP 6.6.1, with our DFT code for the band edges and the permittivity, and pydefect 0.10.1 for the correction", "known_error": "This sort of defect wasn't checked systematically, but donors' levels deeper than 0.1 eV were 0.4 eV from measured ones on average, and anion vacancies' 0.6 eV; formation energies were 0.5 eV off for Schottky and Frenkel pairs, nearly all in halides, and a like calculation of neutral oxygen vacancies was 0.8 eV off."}, "notes": ["N₂ is taken as no richer than at 1000 K and 1 bar, and all else is at 0 K.", "An electron that might trap itself beside it wasn't sought. Only the nearest neighbours are listed, so longer bonds may be left out.", "The remaining notes are on the crystal's structure and ground state.", "The gap in r²SCAN is typically 20 to 30% too narrow, by our tests."], "caution": "The crystal's structure or ground state is in some doubt; see the notes after the results.", "values": {"host_band_gap_eV": 1.68, "stable_charges": [0], "transition_levels": [], "formation_energy_with_fermi_level_at_valence_band_top_eV": {"0": 2.41}, "formation_energy_with_fermi_level_in_mid_gap_eV": 2.41, "growth_for_these_energies": {"favours_the_defect": "most", "chemical_potentials_from_elements_at_0_K_eV": {"N": -1.03, "P": -1.1}, "in_equilibrium_with": ["N₂ gas at 1000 K and 1 bar", "solid Pt₅P₂ from the Materials Project"]}}, "structure": {"cell": {"a": 5.725}, "sites": [["Pt", "4a", 0, 0, 0], ["P", "8c", 0.39, 0.39, 0.39]], "relaxed_in": "r²SCAN", "starting_structure": "a measured one from the Crystallography Open Database"}, "ground_state": {"method": "r²SCAN", "program": "our DFT code", "energy_above_hull_meV_per_atom": 0, "magnetic_order": "none"}, "notes_on_the_results": {"notes": ["Charges from +2 to −2 were calculated, in a supercell of 48 atoms whose images lie 9.9 Å apart. There, at one mean-value k-point, away from Γ, VASP relaxed 15 defect structures with PBEsol, and then, with r²SCAN, the best at each charge that the defect held. A relaxation stops, often at its first step in the second functional, once it is predicted to gain under 4 meV more in the first or 8 meV in the second, and that gain is counted. One that runs out of steps may have up to 50 meV left. The size correction (after Kumagai and Oba) uses a static permittivity of 19.9.", "Aligned by the mean electrostatic potential, HSE06's valence-band top lies 0.25 eV below r²SCAN's, and its conduction-band bottom 0.11 eV above r²SCAN's, whose gap is 1.31 eV with the supercell's settings. These values leave out spin–orbit coupling, which hardly changes the ground state's gap. Unless it is said below, a deep level stays put while those edges move, so its depth changes by that edge's shift.", "The defect is neutral at every Fermi level, with no level in the gap.", "At a charge of 0, it has 1 P at 1.76 Å and 3 Pt at 2.39 Å, where P had 1 P at 2.18 Å and 3 Pt at 2.40 Å.", "The remaining notes are on the crystal's structure and ground state.", "Learned potentials relaxed some other structures of this formula and put them higher, and DFT didn't calculate them, so one may still be lower."]}, "run_times": {"this_property": ["Our DFT code, r²SCAN single point (12 atoms, 54 k-points): 6 s on 4 vCPUs (AMD EPYC).", "Our DFT code, HSE06 single point with band energies (12 atoms, 5×5×5 k-mesh, bands at 4 k-points): 63 s on 16 vCPUs (AMD EPYC).", "Our DFT code, r²SCAN single point with band energies (12 atoms, 5×5×5 k-mesh, bands at 4 k-points): 5 s on 4 vCPUs (AMD EPYC).", "Our DFT code, r²SCAN DFPT Γ-point phonons, permittivity and Born charges with their ground state (12 atoms, 5×5×5 k-mesh, 8×8×8 k-mesh for the density and further k-points of its own for the field's response): 48 s on 16 vCPUs (AMD EPYC).", "pydefect, finite-size charge corrections, 12 runs: 2 s each on 4 vCPUs (Intel Xeon), summing to 24 s.", "Its runs, timed or not, include those on the perfect crystal, and any on an element, but not those behind its hull of competing phases."]}}